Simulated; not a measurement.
{"formula": "K2HfH6", "space_group": "P-62m", "property": "relaxed structure and formation energy", "method": {"name": "r²SCAN", "program": "dft", "known_error": "On compounds other than oxides and halides in our tests, it missed measured formation enthalpies by 0.06 eV per atom and volumes by 1.6% on average. Its competing phases and elements may have used any of our builds. Put on one zero, their energies agreed within 0.13 meV per atom in nine of ten, but about one magnetic run in fifty ended in another state."}, "notes": ["A learned potential took the relaxation's first steps, and DFT finished it. No distortion of lower symmetry was looked for, except any that an order of spins or orbitals brings, so the crystal may be unstable against one.", "The values with spin–orbit coupling rest on a further run, with no atom moved. All the others leave it out.", "The hull is built from a list of measured and predicted phases of these elements, in the same method. Most of those were relaxed by a learned potential and then loosely by DFT, which in a few left the potential's cell as it was.", "In our tests the cohesive energies of 22 transition metals missed by 0.4 eV per atom on average, and a compound carries its elements' errors in proportion.", "The formation energy leaves out zero-point energy, which matters with so much hydrogen.", "A label such as H1 counts that element's sites, in the structure's order.", "The formation energy is relative to bcc K, hcp Hf and H₂ molecules.", "Our list of phases has no other structure of this formula, so none was compared.", "The gap in r²SCAN is typically 20 to 30% too narrow, by our tests."], "structure": {"cell": {"a": 6.318, "c": 3.257}, "sites": [["K", "2c", "1/3", "2/3", 0], ["Hf", "1b", 0, 0, 0.5], ["H", "3f", 0.1972, 0, 0], ["H", "3g", 0.6916, 0, 0.5]], "relaxed_in": "r²SCAN", "before_relaxation": {"source": "a guess, made by putting other elements into another crystal's structure, and relaxing or resizing it with learned potentials", "space_group": "P-62m", "cell": {"a": 6.287, "c": 3.242}, "sites": [["K", "2c", "1/3", "2/3", 0], ["Hf", "1b", 0, 0, 0.5], ["H", "3f", 0.202, 0, 0], ["H", "3g", 0.6865, 0, 0.5]]}}, "values": {"formation_energy_eV_per_atom": -0.433, "energy_above_hull_meV_per_atom": 0, "cohesive_energy_eV_per_atom": 2.89, "band_gap_eV": 4.24, "gap_is_direct": false, "least_direct_gap_eV": 4.55, "density_g_per_cm3": 3.88, "volume_Å3_per_atom": 12.51, "magnetic_order": "none", "formation_energy_with_spin_orbit_eV_per_atom": -0.433, "band_gap_with_spin_orbit_eV": 4.14, "least_direct_gap_with_spin_orbit_eV": 4.43, "dimensions_of_bonding": 3, "is_polar": false, "nearest_neighbours_Å": {"Hf–H": 1.95, "K–H": 2.64}, "neighbours": {"K": "9 H (3 at 2.64 and 6 at 2.73 Å)", "Hf": "9 H (3 at 1.95 and 6 at 2.05 Å)", "H1": "2 Hf at 2.05 Å (105° apart) and 2 K at 2.64 Å", "H2": "1 Hf at 1.95 Å and 4 K at 2.73 Å"}, "shortest_distances_of_other_pairs_Å": {"K–K": 3.26, "Hf–Hf": 3.26, "K–Hf": 3.99}, "lowest_mixture_of_other_formulas": [{"formula": "KHfH5", "space_group": "P4/n", "share_of_atoms": 0.778, "formation_energy_eV_per_atom": -0.42, "structure_is_from": "our own calculations"}, {"formula": "KH", "space_group": "Fm-3m", "share_of_atoms": 0.222, "formation_energy_eV_per_atom": -0.292, "structure_is_from": "the Materials Project"}], "energy_above_that_mixture_meV_per_atom": -42}, "notes_on_the_results": {"notes": ["Through its 9 H, Hf shares faces with 2 Hf. That count leaves out K.", "The relaxed crystal is itself among the listed phases, one built by analogy with a form of K₂HfF₆.", "No moments survive from a start with parallel spins.", "The band gap is indirect, from M to a point near k = (0.5, 0, 0.34). The least direct gap lies at a point near k = (0.49, 0, 0.24). Here k is in the reciprocal axes of the conventional cell."]}, "run_times": {"relaxation_and_ground_state": ["The learned potential PET-MAD, first guess at the structure, which DFT may not use (9 atoms): 14 s on 4 vCPUs (AMD EPYC).", "r²SCAN single point, 3 runs (9 atoms): from 7 s (432 k-points) to 13 s (112 k-points, spin-polarised) on 4 vCPUs (Intel Xeon), summing to 28 s.", "r²SCAN relaxation (9 atoms, 112 k-points, 6 steps): 15 s on 4 vCPUs (Intel Xeon).", "r²SCAN single point with band energies, 4 runs (9 atoms, 112 k-points): from 7 s (bands at 36 k-points) to 24 s (bands at 57 k-points) on 4 vCPUs (Intel Xeon), summing to 52 s.", "r²SCAN+SOC single point with band energies (9 atoms, 96 k-points, bands at 12 k-points): 15 s on 4 vCPUs (Intel Xeon).", "Together these used 8.3 vCPU-minutes."]}}